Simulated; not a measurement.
{"formula": "KTiCl3", "space_group": "P1", "property": "band gap and magnetic moments under pressure", "method": {"name": "r²SCAN+U+rVV10 (U = 1.4 eV on Ti), from cells of slightly less and more volume with the shape and atoms relaxed, at 0 K", "program": "dft", "known_error": "In our tests of r²SCAN on nine mostly stiff crystals without moments, the gap's dE/d ln V was on average 1.0 eV from the measured one and its dE/dP 7 meV per GPa, though a soft crystal's error per GPa can be many times that, and those tests say nothing of a magnet's slopes."}, "notes": ["The remaining notes are on the crystal's structure and ground state.", "In our tests on five chlorides and bromides, the gap in r²SCAN with a U was up to 1.5 eV too narrow.", "r²SCAN+U+rVV10 can choose the wrong magnetic order, or give one to a crystal that really has none.", "With a U, an order of the d orbitals can distort a crystal far more than it really does."], "caution": "Some of these results are doubtful; see the notes after them.", "structure": {"cell": {"a": 6.321, "b": 11.806, "c": 11.939, "alpha": 60.59, "beta": 89.99, "gamma": 89.98}, "sites": [["K", "1a", 0, 0, 0], ["K", "1a", 0.0004, 0.3388, 0.3195], ["K", "1a", 0.0103, 0.6608, 0.6597], ["K", "1a", 0.4973, 0.3238, 0.6746], ["K", "1a", 0.4965, 0.6643, 0.9899], ["K", "1a", 0.5065, 0.0061, 0.3323], ["Ti", "1a", 0.1582, 0.3316, 0.9967], ["Ti", "1a", 0.3642, 0.9998, 0.6623], ["Ti", "1a", 0.3716, 0.6654, 0.3292], ["Ti", "1a", 0.6447, 0.3322, 0.9959], ["Ti", "1a", 0.8502, 0.9989, 0.6634], ["Ti", "1a", 0.8572, 0.6645, 0.3303], ["Cl", "1a", 0.1079, 0.0328, 0.484], ["Cl", "1a", 0.1077, 0.1441, 0.7], ["Cl", "1a", 0.1091, 0.8176, 0.8087], ["Cl", "1a", 0.1146, 0.6912, 0.1525], ["Cl", "1a", 0.1153, 0.8169, 0.3577], ["Cl", "1a", 0.1165, 0.4848, 0.4802], ["Cl", "1a", 0.3999, 0.506, 0.833], ["Cl", "1a", 0.4005, 0.1677, 0.9835], ["Cl", "1a", 0.4008, 0.3239, 0.1692], ["Cl", "1a", 0.6071, 0.9754, 0.8428], ["Cl", "1a", 0.608, 0.8439, 0.6343], ["Cl", "1a", 0.609, 0.1814, 0.5091], ["Cl", "1a", 0.6152, 0.5207, 0.2862], ["Cl", "1a", 0.6146, 0.6279, 0.5135], ["Cl", "1a", 0.6158, 0.8503, 0.1843], ["Cl", "1a", 0.8998, 0.1598, 0.1578], ["Cl", "1a", 0.9002, 0.4937, 0.0071], ["Cl", "1a", 0.9007, 0.3407, 0.8264]], "relaxed_in": "r²SCAN+U+rVV10 (U = 1.4 eV on Ti)", "starting_structure": "a calculated one from the Materials Project"}, "values": {"gap_slope_with_pressure_meV_per_GPa": null, "gap_slope_with_log_volume_eV": null, "least_direct_gap_slope_with_log_volume_eV": null, "log_moment_slope_with_log_volume": 0.11, "hydrostatic_bulk_modulus_GPa": 16.5}, "ground_state": {"method": "r²SCAN+U+rVV10", "program": "dft", "energy_above_hull_meV_per_atom": 10, "band_gap_eV": 1.84, "magnetic_order": "antiferromagnetic", "kind_of_order_is_decided_in_this_method": false}, "notes_on_the_results": {"notes": ["With 2% less and more volume (steps of 0.02 in ln V), and the shape and atoms relaxed, in the same magnetic order, the pressure changes by +0.37 and −0.29 GPa, which is a bulk modulus of 16.5 GPa. Each 1% of volume changes a by 0.22%, b by 0.37% and c by 0.42%, and the angles too.", "The r²SCAN+U+rVV10 gap changes by +19 meV when squeezed and by −43 meV when stretched. Those make no single slope. The squeezed side alone gives a dE/d ln V of −0.93 eV and the stretched side −2.14, and neither counts as a result.", "The least direct gap changes by +32 meV when squeezed and by −50 meV when stretched. Those make no single slope. The squeezed side alone gives a dE/d ln V of −1.61 eV and the stretched side −2.49, and neither counts as a result.", "The integral of the spin density's size, which is 0.40 μB per atom, changes by −0.22% when squeezed and by +0.21% when stretched, so d ln m/d ln V is 0.11.", "The remaining notes are on the crystal's structure and ground state.", "The crystal's relaxation began in space group P6_3 with 30 atoms in the primitive cell, and didn't keep that symmetry.", "Started from a learned potential's guess instead, DFT relaxes the crystal into another form, with space group P1 and 25.73 Å³ per atom, which is 6 meV per atom lower.", "The crystal lies 10 meV per atom above another structure of this formula, one from our own calculations in space group Pnma."]}, "run_times": {"this_property": ["r²SCAN+U+rVV10 relaxation in a fixed cell, 11 runs (60 atoms, 36 k-points, spin-polarised): from 8.3 min (4 steps) to 26 min (5 steps) on 32 vCPUs, summing to 3.1 h.", "r²SCAN+U+rVV10 single point with band energies, 3 runs (60 atoms, 36 k-points, bands at 71 k-points, spin-polarised): 9.0 to 14 min each on 16 vCPUs (Intel Xeon), summing to 35 min.", "Together these used 107 vCPU-hours."]}}